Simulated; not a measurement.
{"property": "binding of a point defect to a dislocation", "host": "Ge", "host_structure": "diamond-cubic", "dislocation": "90° Shockley partial", "burgers_vector": "1/6⟨112⟩, 2.32 Å long", "line": "⟨110⟩", "glide_plane": "{111}", "form": "glide set, with the double-period reconstruction", "defect": "interstitial Ti", "series": ["Interstitials at the 90° Shockley partial (double period) in Ge, by defect", "Interstitial Ti at the dislocations of Ge, by dislocation", "Interstitial Ti at the 90° Shockley partial (double period) in diamond-cubic elements, by host"], "definition": "The defect's energy in the perfect crystal less that at its best place found at the core, each over the same cell without it, so that a positive value means attraction. The defect is defined by the atoms added and removed, and may take any shape. The main value has the Fermi level at the middle of each method's own gap, and on each side the charge that HSE06 makes stable there, among those found. The cores' own bands keep their filling.", "cell": "A periodic cell of 576 atoms, 16.1 Å long along the line, has two straight dislocations of opposite sign, joined by a ribbon of intrinsic stacking fault. Each lies 20 Å from the nearest other, and the cell was strained to cancel its mean stress, except along the line. One dislocation takes the defect.", "method": "Plane-wave PAW DFT in our DFT code, at 0 K, with no vibrations or spin–orbit coupling. Every run has a cutoff of 330 eV (the middle of its fade, and below the program's default for many elements), with our DFT code's larger frozen core for Ge, and Gaussian smearing of 0.01 eV. r²SCAN relaxed the structures, at its own lattice. The values in HSE06 and a dielectric-dependent r²SCAN hybrid (5.6% exact exchange, which is 1/ε∞ in r²SCAN) are single points on those. Each supercell's energy follows our DFT code's search for lower electronic states, magnetic ones included. The reference is a perfect supercell of 576 atoms with the same length along the line. Forces are under 0.02 eV/Å, at the k-point (¼, ¼, ¼). Charged cells have Kumagai and Oba's correction, with r²SCAN's static permittivity (a mean of 17.7), and the two cells are aligned by the potential at the atoms farthest from the cores. A charge counts only where our own test finds its carriers bound to the defect, and not spread through the cell or along a core. A carrier that only a hybrid's own relaxation would trap is missed.", "search": "At the core the learned potential PET-MAD made 96 relaxations, from unlike hollows and other places and from random leaps. At each charge of the main search another learned potential relaxed 76 starts. In 176 more in all, the interstitial had changed places with a near atom. DFT relaxed 30 structures: the lowest of those, and at other charges its own lowest, and some for their likeness to the crystal's best. The perfect crystal was searched likewise, with 3 in DFT. At the charge +2 at the core, HSE06 was also run on a structure of higher spin (10 Ge at 2.68–3.09 Å, 1.6 Å from the core's middle), which in r²SCAN has 2 μB and lies 0.01 eV above the best. Each hybrid that ran at that charge takes the lower of the two, which in HSE06 is that structure. At the charge 0 at the core, HSE06 was also run on a structure of higher spin (10 Ge at 2.61–3.20 Å, 1.7 Å from the core's middle), which in r²SCAN has 2 μB and lies 0.46 eV above the best. It isn't used.", "known_errors": "This kind of calculation missed its small check against measurements. In Si, r²SCAN binds neutral O 44% and neutral B 90% more strongly than measured, and neutral Au 53% more weakly, though measurements average over sites. A weaker check of sites, mostly against images of nitride alloys, passed with 9 of 10: in eight cases in GaN, AlN and diamond (four from one experiment) r²SCAN puts the solute on the observed side of the core, as its size alone would, and in GaN it picks the dislocation that gathers more Al, but not the one that gathers more Mg. Binding energies in other hosts, and the charge levels, are unchecked. In 15 repeats, a cell with 1.8 times the atoms changed r²SCAN's binding by 0.025 eV (3%) on average, and by up to 0.08 eV (20%) for a charged dopant in GaAs. In 5, a longer line changed it by 0.016 eV (1%) on average. In 29 random cases, two searches from different seeds, one twice as wide and neither with exchanges of atoms, gave main values within 0.05 eV in 25. For a vacancy and an interstitial in SiC they differed by 0.6 and 0.7 eV (19 and 66%). In 6 cases the energy at some charge differed by over 0.1 eV, so the other charges and the levels are less sure. On 67 bindings in 14 semiconductors, r²SCAN in VASP differed by 0.024 eV (2%) on average, and at most by 0.18 eV (43%), for Cu in InP. That leaves out five in which VASP ended in another spin state, and those in which it gave no value. In 58 tests of r²SCAN, PBEsol and RPBE on small cells, these settings gave forces within 0.5% of those at 600 eV with the default cores.", "doubts": ["Some of these results are doubtful; see the notes after them."], "charge": {"at_the_core": 0, "in_the_perfect_crystal": 1}, "binding_energy_eV": {"r²SCAN": 0.96, "HSE06": 0.77, "dielectric-dependent r²SCAN hybrid": 0.9}, "agreement": "All find attraction. They span 0.19 eV, or 22% of their mean size.", "by_charge": {"+2": {"r²SCAN at the core": "10 Ge at 2.49–3.10 Å, 0.0 μB, and metastable, as freeing carriers to a band gains 0.37 eV", "r²SCAN in the perfect crystal": "10 Ge at 2.57–2.95 Å, 2.0 μB"}, "+1": {"r²SCAN at the core": "10 Ge at 2.66–3.11 Å, 3.0 μB, and metastable, as freeing carriers to a band gains 0.25 eV", "r²SCAN in the perfect crystal": "10 Ge at 2.57–2.90 Å, 3.0 μB"}, "0": {"r²SCAN at the core": "8 Ge at 2.45–2.97 Å, 0.0 μB", "r²SCAN in the perfect crystal": "leaves electrons in a band"}, "−1": {"r²SCAN at the core": "5 Ge at 2.51–2.75 Å, 1.0 μB, but not stable while the clean core is neutral, so the core itself may hold these carriers", "r²SCAN in the perfect crystal": "not calculated"}, "−2": {"r²SCAN at the core": "leaves electrons in a band", "r²SCAN in the perfect crystal": "not calculated"}}, "charge_levels": {"about": "Transitions between the charges that count, in eV above the perfect crystal's valence edge, so with no shallow, hydrogen-like ones. HSE06 has only the charges that r²SCAN makes stable, or nearly so, in or near its gap, at the core or in the crystal. The core's are given only within the window in which the clean core stays neutral, as judged by the clean array's bands and by opening a bond to trap two carriers.", "r²SCAN": {"crystal's_gap": 0.34, "in_the_perfect_crystal": "none found", "window": [0.02, 0.24], "at_the_core": "none found", "binding_eV_with_the_Fermi_level_at_the_window's_ends": [0.81, 1.03]}, "HSE06": {"crystal's_gap": 0.77, "in_the_perfect_crystal": {"+2/+1": 0.18}, "window": [0.04, 0.61], "at_the_core": {"+2/+1": 0.1, "+1/0": 0.1}, "binding_eV_with_the_Fermi_level_at_the_window's_ends": [0.41, 0.99]}}, "by_place": {"about": "r²SCAN's binding at each unlike place that it relaxed, with the charge +1 there and in the perfect crystal. It leaves out 2 where the defect didn't hold that charge or the other dislocation changed, which may be lower.", "columns": ["x from the core's middle (Å)", "y", "the clean site's volume (% over the crystal's)", "nearest atoms", "binding (eV)"], "rows": [[-1.3, 1.0, 3.5, "10 Ge at 2.66–3.11 Å", 0.54], [-0.9, -1.8, -0.7, "9 Ge at 2.49–3.10 Å, with 1 μB, for 3 in the crystal", 0.54], [-1.5, 0.9, 3.0, "9 Ge at 2.54–3.08 Å, with 1 μB, for 3 in the crystal", 0.45], [2.0, 1.0, 2.6, "8 Ge at 2.47–3.08 Å, with 1 μB, for 3 in the crystal", 0.43], [1.3, 4.4, 5.3, "10 Ge at 2.58–2.98 Å", 0.22], [-0.9, -2.1, -0.7, "10 Ge at 2.50–2.99 Å", 0.16], [-2.6, 2.0, 2.9, "10 Ge at 2.53–3.03 Å", 0.14]]}, "structures_in_r²SCAN": {"about": "Of the main states. Atoms are given in Å from the guest, with z along the line, and at the core y normal to {111}. The crystal's nearest neighbours are 2.46 Å apart. An interstitial's clean site is the six nearest atoms of the clean cell. A Löwdin charge depends on its basis, and suits only a comparison of the two places.", "clean_core": {"period_ang": 8.03, "in_8.03_ang_of_line": {"rings_of_3_4_5_or_7_atoms": {"5": 4, "7": 8}, "atoms_without_their_four_usual_neighbours": {}}, "shortest_and_longest_bonds_ang": {"Ge–Ge": [2.4, 2.58]}, "least_and_greatest_bond_angle_deg": [94, 134]}, "at_the_core": {"ang_from_the_core's_middle": 1.7, "side": "the extra half-plane's (compressed)", "clean_site's_Voronoi_volume_percent_over_the_crystal's": -0.8, "electron's_potential_energy_at_the_clean_site_over_the_far_atoms'_eV": 0.08, "nearest_atoms": "8 Ge at 2.45–2.97 Å", "host_atoms_that_moved_over_0.3_bonds": 2, "Lowdin_charge_e": 0.65, "moment_added_to_the_cell_muB": 0.0, "atoms": ["Ti 0.00 0.00 0.00", "Ge 2.26 0.91 -0.29", "Ge -1.72 1.74 -0.17", "Ge -0.41 0.85 -2.29", "Ge -0.12 0.81 2.41", "Ge 0.23 -2.58 -0.16", "Ge -0.91 -1.63 1.92", "Ge -0.91 -1.62 -2.19", "Ge 2.50 -1.58 -0.23", "Ge 3.30 1.71 1.75", "Ge -4.03 0.96 -0.30", "Ge 2.08 0.74 3.63", "Ge 3.09 1.68 -2.43", "Ge -1.13 4.14 -0.24", "Ge -3.19 -2.41 1.78"]}, "in_the_perfect_crystal": {"nearest_atoms": "10 Ge at 2.57–2.90 Å", "host_atoms_that_moved_over_0.3_bonds": 0, "Lowdin_charge_e": 0.62, "moment_added_to_the_cell_muB": 3.0, "guest's_Hirshfeld_moment_muB": 1.62, "charge_correction_eV": 0.04, "atoms": ["Ti 0.00 0.00 0.00", "Ge 1.21 -0.86 -2.10", "Ge 1.21 -0.86 2.10", "Ge 0.00 2.57 0.00", "Ge -2.43 -0.86 0.00", "Ge 1.18 1.67 -2.05", "Ge 1.18 1.67 2.05", "Ge -2.37 1.67 0.00", "Ge 2.36 -1.68 0.00", "Ge -1.18 -1.68 -2.05", "Ge -1.18 -1.68 2.05"]}}, "notes_on_the_results": {"doubts": ["Our DFT code warned of gap_may_close in HSE06 and the dielectric-dependent r²SCAN hybrid."]}, "run_times": ["r²SCAN relaxation of the host alone in the dipole's cell, with a search for lower electronic states, in our DFT code (576 atoms): 376 s on 32 vCPUs (AMD EPYC).", "a search of a defect's sites and shapes, with the learned potential PET-MAD, 2 runs (576 atoms): 253 to 280 s each on 16 vCPUs (AMD EPYC).", "r²SCAN relaxation of the defect in the dipole's cell, with a search for lower electronic states, in our DFT code, 30 runs (577 atoms): 48 to 100 s each on one H100.", "relaxations with a learned potential, and not DFT, 13 runs (577 atoms): 2 to 17 s each on one shared H100.", "r²SCAN relaxation of the host after the guest has left, in the dipole's cell, with a search for lower electronic states, in our DFT code, 6 runs (576 atoms): 28 to 33 s each on one H100.", "HSE06 single point of the defect in the dipole's cell, with a search for lower electronic states, in our DFT code, 5 runs (577 atoms): 70 to 158 s each on one H100.", "HSE06 single point of the host alone in the dipole's cell, with a search for lower electronic states, in our DFT code (576 atoms): 48 s on one H200.", "r²SCAN relaxation of carriers that the clean core traps, in the dipole's cell, with a search for lower electronic states, in our DFT code, 2 runs (576 atoms): 417 to 443 s each on 32 vCPUs (AMD EPYC).", "dielectric-dependent r²SCAN hybrid single point of the defect in the dipole's cell, with a search for lower electronic states, in our DFT code, 2 runs (577 atoms): 82 to 123 s each on one H100.", "dielectric-dependent r²SCAN hybrid single point of the host alone in the dipole's cell, with a search for lower electronic states, in our DFT code (576 atoms): 61 s on one H200.", "r²SCAN relaxation of the host alone in the perfect supercell, with a search for lower electronic states, in our DFT code (576 atoms): 359 s on 32 vCPUs (AMD EPYC).", "r²SCAN relaxation of the defect in the perfect supercell, with a search for lower electronic states, in our DFT code, 3 runs (577 atoms): 46 to 90 s each on one H100.", "HSE06 single point of the defect in the perfect supercell, with a search for lower electronic states, in our DFT code, 2 runs (577 atoms): 62 to 258 s each on one H100.", "HSE06 single point of the host alone in the perfect supercell, with a search for lower electronic states, in our DFT code (576 atoms): 46 s on one H200.", "dielectric-dependent r²SCAN hybrid single point of the defect in the perfect supercell, with a search for lower electronic states, in our DFT code (577 atoms): 71 s on one H100.", "dielectric-dependent r²SCAN hybrid single point of the host alone in the perfect supercell, with a search for lower electronic states, in our DFT code (576 atoms): 62 s on one H200."]}